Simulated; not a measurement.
{"formula": "PtGeTe4", "space_group": "C2/m", "property": "orbital make-up of the electronic states", "method": {"name": "r²SCAN+rVV10, with Löwdin's projections of the states", "program": "our DFT code", "known_error": "In our tests on 61 crystals, our DFT code and VASP agreed within 0.05 eV on a centre and 1 point on a share nine times in ten, but another choice of orbitals often changes a share by 10 to 60% of itself, and typically moves a centre by 0.1 eV, or by 0.3 for an early metal's d and 0.7 for a metal's p."}, "notes": ["Our DFT code projects the states on free atoms' orbitals, made orthogonal by Löwdin's method, and our own script averages over energy, so counts and shares are approximate.", "A shell's centre is the mean energy of the middle 80% of its filled states, over all its element's atoms, and its marks are the means around their 10% and 90% points. Its count includes its share of the bonds, so a formally empty shell has one too.", "Energies are from the Fermi level, and states are counted down to −12 eV, or −17 for Ge 4s, Ge 4p, Te 5s and Te 5p. A shell may have gaps between its marks, so its centre is a mean and needn't be a level. Weight in a distant band can pull a mark far out, and the centre too.", "Densities of states are of both spins, and are converged to about 5%, except beside narrow peaks and in dips. Those at the Fermi level are averaged over about 0.1 eV, so beside a steep edge they take in its tail.", "The rest of the states lies in shells that aren't named, such as most elements' outer s, or in no orbital, as between the atoms. Most metals' empty p shells aren't projected on, so their neighbours' counts and shares take in part of that weight.", "These states are calculated without spin–orbit coupling, which would split Pt 5d and Te 5p."], "values": {"filled_shells": {"Pt 5d": {"electrons_per_atom": 8.8, "centre_eV": -4.29, "lower_mark_eV": -5.7, "upper_mark_eV": -2.5}, "Ge 4s": {"electrons_per_atom": 1.6, "centre_eV": -8.57, "lower_mark_eV": -13.0, "upper_mark_eV": -2.9}, "Ge 4p": {"electrons_per_atom": 2.5, "centre_eV": null, "lower_mark_eV": null, "upper_mark_eV": -1.4}, "Te 5s": {"electrons_per_atom": 1.9, "centre_eV": -11.66, "lower_mark_eV": -13.2, "upper_mark_eV": -6.3}, "Te 5p": {"electrons_per_atom": 4.1, "centre_eV": -3.44, "lower_mark_eV": -6.6, "upper_mark_eV": -0.9}}, "states_at_the_fermi_level_per_eV_per_atom": 0.35, "mean_states_per_eV_per_atom_in_ranges_from_the_fermi_level": {"−1.5 to 0 eV": 0.45, "−0.3 to 0 eV": 0.32, "0 to 0.3 eV": 0.43, "0 to 1.5 eV": 0.5}, "shares_at_the_fermi_level_percent": {"Te 5p": 70, "Pt 5d": 10, "Ge 4s": 8, "Ge 4p": 5, "Te 5s": 4, "the rest": 4}, "states_at_the_fermi_level_per_eV_per_atom_of_its_element": {"Pt 5d": 0.21, "Ge 4s": 0.17, "Ge 4p": 0.1, "Te 5s": 0.02, "Te 5p": 0.36}}, "structure": {"cell": {"a": 13.043, "b": 4.066, "c": 6.903, "beta": 121.3}, "sites": [["Pt", "2a", 0, 0, 0], ["Ge", "2d", 0, 0.5, 0.5], ["Te", "4i", 0.1395, 0, 0.4593], ["Te", "4i", 0.37, 0, 0.0263]], "relaxed_in": "r²SCAN+rVV10", "starting_structure": "a calculated one from the Alexandria database"}, "ground_state": {"method": "r²SCAN+rVV10", "program": "our DFT code", "energy_above_hull_meV_per_atom": 53, "magnetic_order": "none"}, "notes_on_the_results": {"notes": ["Part of Ge 4p lies far down, among the s bands, which pull its lower mark down to −12.1 eV, and can pull its centre too, which comes out at −4.72 eV, so neither is given as a value.", "Within 1.5 eV of the Fermi level the density of states, per eV and atom and averaged over about 0.1 eV, is highest (0.59) at the upper end of that range. Within 1.5 eV of the Fermi level it is lowest (0.32) at −0.15 eV.", "The remaining notes are on the crystal's structure and ground state.", "The crystal's relaxation began in space group P-1 with 6 atoms in the primitive cell, and ended within 0.03 Å of the higher symmetry of space group C2/m."]}, "run_times": {"this_property": ["Our DFT code, r²SCAN+rVV10 single point with density of states (6 atoms, 324 k-points, 2,057-point k-mesh for the density of states): 41 s on 16 vCPUs (AMD EPYC)."]}}